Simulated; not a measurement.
{"formula": "Rb2GdYTe4", "space_group": "P-3m1", "property": "effective masses", "method": {"name": "r²SCAN+rVV10 without spin–orbit coupling or phonons, as the bare bands' conductivity masses, averaged over each edge's carriers at 300 K", "program": "The DFT code and BoltzTraP2 26.3.1", "known_error": "We have no test on magnets, whose masses depend strongly on the functional."}, "notes": ["A carrier's mass is the harmonic mean over directions.", "The distance to the next band is the least at one k-point, among the states within 0.1 eV of the edge.", "The masses are averaged over magnetic domains.", "Spin–orbit coupling on its heavy atoms can change the masses markedly.", "The moments are held in their order, which a real crystal may have lost at 300 K. Another order, even of nearly the same energy, can halve or double a heavy mass.", "Values are capped at 50 mₑ. A heavier mass is only rough, and the interpolation's noise can make it far too light.", "The remaining notes are on the crystal's structure and ground state.", "The gap in r²SCAN+rVV10 is typically 20 to 30% too narrow, by our tests.", "With spin–orbit coupling a gap in r²SCAN+rVV10 is usually too narrow, so it needn't be nearer the real one than the gap without.", "r²SCAN+rVV10 can choose the wrong magnetic order, or give one to a crystal that really has none."], "values": {"electron_mass_mₑ": 0.62, "electron_masses_by_direction_mₑ": {"in the ab plane": 0.57, "along c": 0.76}, "electron_density_of_states_mass_mₑ": 1.1, "effective_density_of_conduction_states_at_300_K_per_cm3": 2.9e+19, "distance_to_the_next_conduction_band_of_its_spin_eV": 0.01, "hole_mass_mₑ": 0.68, "hole_masses_by_direction_mₑ": {"in the ab plane": 0.46, "along c": "over 50"}, "hole_density_of_states_mass_mₑ": 1.9, "effective_density_of_valence_states_at_300_K_per_cm3": 6.8e+19, "distance_to_the_next_valence_band_of_its_spin_eV": 0.0}, "structure": {"cell": {"a": 4.499, "c": 16.927}, "sites": [["Rb", "2d", "1/3", "2/3", 0.2508], ["Gd", "1a", 0, 0, 0], ["Y", "1b", 0, 0, 0.5], ["Te", "2d", "1/3", "2/3", 0.6005], ["Te", "2d", "1/3", "2/3", 0.8979]], "relaxed_in": "r²SCAN+rVV10", "starting_structure": "a calculated one from the Open Quantum Materials Database"}, "ground_state": {"method": "r²SCAN+rVV10", "program": "dft", "energy_above_hull_meV_per_atom": 3, "magnetic_order": "antiferromagnetic"}, "notes_on_the_results": {"notes": ["Holes: 0.46 mₑ in the ab plane and 76 along c, with a harmonic mean of 0.68. Their density-of-states mass, with all bands and valleys, is 1.93 mₑ. Two bands of one spin meet at the edge, to within 5 meV.", "The magnetic cell is twice as large as the crystal's primitive cell. That folds the bands, so the next band can be the same one, brought from another wavevector."]}, "run_times": {"this_property": ["r²SCAN+rVV10 single point with band energies, 6 runs (16 atoms, 150 k-points, spin-polarised): from 74 s (bands at 32 k-points) to 3.7 min (bands at 251 k-points) on 16 vCPUs (Intel Xeon), summing to 14 min.", "BoltzTraP2, band interpolation and Boltzmann transport (16 atoms, 32 bands, 713 irreducible k-points): 28 s on 4 vCPUs (AMD EPYC).", "Together these used 3.9 vCPU-hours."]}}